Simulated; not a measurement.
{"formula": "Ag3TeS3Br", "space_group": "R3m", "property": "Bader charges", "method": {"name": "r²SCAN+rVV10, with Bader's analysis of the density", "program": "our DFT code", "known_error": "In our tests on over 100 crystals, our DFT code's and VASP's mean charges of an element differed by 0.01 e in the median, and by about 0.3 e at most, in perchlorates, where our DFT code's match a calculation with all the electrons."}, "notes": ["A Bader charge is not an oxidation state: in a salt it's usually smaller, and in an alloy it also counts how the atoms share the space.", "Our own script averages the atoms' charges, and gives any maximum of the density on a bond between two like atoms of a non-metal or metalloid to those atoms.", "The values leave out spin–orbit coupling.", "The remaining notes are on the crystal's structure and ground state.", "r²SCAN+rVV10 puts Cu's and Ag's filled d levels too high, so such a compound's gap is typically 0.6 to 1.1 eV too narrow, and can close."], "values": {"mean_charges_e": {"Ag": 0.44, "Te": 1.17, "S": -0.64, "Br": -0.57}, "mean_basin_volumes_Å3": {"Ag": 20.7, "Te": 29.4, "S": 25.1, "Br": 34.0}}, "structure": {"cell": {"a": 7.854, "c": 11.275}, "sites": [["Ag", "9b", 0.1294, 0.8706, 0], ["Te", "3a", 0, 0, 0.6685], ["S", "9b", 0.1513, 0.8487, 0.7754], ["Br", "3a", 0, 0, 0.3316]], "relaxed_in": "r²SCAN+rVV10", "starting_structure": "a calculated one, made by putting other elements into a structure from the Materials Project or the Crystallography Open Database and relaxing it with the learned potential PET-OMat"}, "ground_state": {"method": "r²SCAN+rVV10", "program": "our DFT code", "energy_above_hull_meV_per_atom": 5, "magnetic_order": "none"}, "run_times": {"this_property": ["Our DFT code, r²SCAN+rVV10 single point with Bader charges (8 atoms, 200 k-points): 28 s on 4 vCPUs (Intel Xeon)."]}}